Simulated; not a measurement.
{"series": "The residual resistivity of carbides with vacancies on sites of C, about 3 for each 100 of all the crystal's sites", "what_changes": "the host", "about": "These values are gathered from the members' own records, and the series may have further members that aren't given here. A pair of members is compared in the methods that have both. The methods disagree on it if two put it in opposite orders, each by more than any stated margin, and it's otherwise too close to tell if one is within that margin. Signs are counted likewise. A percentage is null where the mean size is within the margin. Agreement between methods doesn't show that they're right.", "quantities": [{"quantity": "the residual resistivity, in µΩ·cm", "methods_and_checks": ["The Kubo–Greenwood formula on plane-wave DFT in VASP, with our own extrapolation from an added scattering rate η to none, in three random supercells of about 200 sites, with their atoms at rest after relaxations by a learned potential and then PBEsol. The cells' scatter leaves a value unsure by several per cent or more, in all the methods alike, so close members' order is unsure. We didn't calculate whether a crystal would hold so much disorder. We compared about 680 of our results with about 3 defects for each 100 sites, in PBEsol, with the dilute limit by another method and program, which they needn't match exactly. In hosts with ample carriers, about 530 defects with no spin gave a median of 0.99 times that limit, with four fifths between 0.78 and 1.22 times, and all between 0.3 and 2.5. Another 70 weak scatterers, whose limit is under 5 µΩ·cm, gave 0.8 to 2.3 times, and 34 that were run with spin 0.2 to 1.9. In semimetals and other hosts with few carriers, 46 gave 0.1 to 3.3 times. That leaves out the cases that we call unresolved and ten whose guests lay in another place, and no larger amount was compared. The functionals share these errors, so their spread is no bound on them. This method narrowly passed its lab check on crystals. r²SCAN (or PBEsol, for three with moments) was off by a factor of 1.32 on average, where our limit for passing is 1.35, against the measured residual resistivities of 21 crystals with 2 to 26% of vacancies or solutes. It gave 0.6 to 1.3 times the measured value, but 3.5 times for one nitride whose perfect crystal is unstable. It put in the right order all ten pairs that differ only in amount, and whose measured values differ by over 20%. None had interstitials or exchanged atoms, and none was of NiAl, TiN, Ru, Mo, Rh or Ir."], "members": [{"member": "TaC (rock salt), with 2.9 for each 100 of all its sites, which is 6% of its C sites", "r²SCAN": 43.2, "PBEsol": 43.0, "LDA": 42.7}, {"member": "TiC (rock salt), with 2.9 for each 100 of all its sites, which is 6% of its C sites", "note": "In r²SCAN the cells have so few levels near the Fermi level that the extrapolation is doubtful.", "r²SCAN": 177.0, "PBEsol": 172.0, "LDA": 173.0}, {"member": "WC (WC type), with 2.9 for each 100 of all its sites, which is 6% of its C sites", "note": "In r²SCAN, PBEsol and LDA the cells differ so much that the value is over 15% unsure. In r²SCAN, PBEsol and LDA a higher range of η moves the value by over 20%.", "r²SCAN": 54.6, "PBEsol": 60.4, "LDA": 56.9}], "agreement": {"margin": 2.0, "all methods": {"on_each_member's_sign": {"agree": 3, "disagree": 0}, "on_each_pair's_order": {"agree": 3, "disagree": 0}}, "PBEsol against r²SCAN": {"on_each_member's_sign": {"agree": 3, "disagree": 0}, "on_each_pair's_order": {"agree": 3, "disagree": 0}, "mean_difference": 0.2, "mean_absolute_difference_as_percent_of_the_mean_size": 4.0, "mean_absolute_difference_in_changes_between_members_as_percent_of_their_mean_size": 8.1}, "LDA against r²SCAN": {"on_each_member's_sign": {"agree": 3, "disagree": 0}, "on_each_pair's_order": {"agree": 3, "disagree": 0}, "mean_difference": -0.733, "mean_absolute_difference_as_percent_of_the_mean_size": 2.5, "mean_absolute_difference_in_changes_between_members_as_percent_of_their_mean_size": 4.7}}}]}